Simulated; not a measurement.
{"formula": "Y3GeTe2", "space_group": "C2/c", "property": "optical response and colour of a metal", "method": {"name": "r²SCAN+rVV10", "program": "dft", "known_error": "In our tests on 21 metals, its reflectance near 633 nm missed the measured one by 4 percentage points in the median, but by 19 to 28 in copper, TiN and AuAl₂, and in an earlier test by 38 in VN."}, "notes": ["The spectrum is that of independent particles, without local fields or spin–orbit coupling. The free electrons' damping isn't calculated, but taken as 0.1 eV. The transitions between bands are smeared by 0.1 eV, and their lifetimes, which would smooth peaks and dips, are left out.", "A reflectance is a flat surface's at normal incidence, and the colour is that of its mirror reflection in daylight. They and ε are means over polarisations. The film is free-standing and has that mean ε, and the sunlight is AM1.5G. The sphere is far smaller than the wavelength, and a value for a range is a mean over photon energy.", "The lowest plasmon is taken as the first energy at which ε₁ rises through zero with an ε₂ under 2, or under 5 if that zero is sharp. The strongest peak of energy loss can lie far higher."], "values": {"unscreened_plasma_energy_of_free_electrons_eV": 3.58, "least_unscreened_plasma_energy_over_polarisations_eV": 3.31, "polarisation_of_plasmon_and_onset": "in the direction in which the crystal conducts best", "lowest_plasmon_eV": 1.09, "interband_onset_eV": null, "width_of_clear_window_above_plasmon_eV": 0.0, "reflectance_percent": {"450 nm": 34, "550 nm": 34, "633 nm": 32, "650 nm": 31}, "permittivity_at_633_nm": {"ε1": 7.5, "ε2": 7.6}, "interband_ε2": {"0.5 eV": 3.9, "0.75 eV": 3.4, "1 eV": 2.8, "1.25 eV": 2.1, "1.5 eV": 6.6, "2 eV": 7.6, "3 eV": 8.6, "5 eV": 9.2}, "colour_CIELAB": {"L*": 65, "a*": -2, "b*": -1, "C*": 2}, "sunlight_absorbed_by_an_opaque_piece_percent": 63, "daylight_through_a_10_nm_film_percent": 44, "width_of_hyperbolic_range_eV": 0.0, "absorption_of_a_small_sphere_in_water_um2_per_um3": {"400 to 700 nm": 13, "700 to 1350 nm": 10}, "mean_interband_ε2_from_800_to_2500_nm": 3.4}, "structure": {"cell": {"a": 7.504, "b": 12.808, "c": 7.382, "beta": 109.65}, "sites": [["Y", "4c", 0.25, 0.25, 0], ["Y", "8f", 0.2172, 0.0738, 0.4954], ["Ge", "4e", 0, 0.9106, 0.25], ["Te", "4e", 0, 0.2586, 0.25], ["Te", "4e", 0, 0.581, 0.25]], "relaxed_in": "r²SCAN+rVV10", "starting_structure": "a calculated one from the Alexandria database"}, "ground_state": {"method": "r²SCAN+rVV10", "program": "dft", "energy_above_hull_meV_per_atom": 15, "magnetic_order": "none"}, "notes_on_the_results": {"notes": ["The free electrons' plasma energy is 3.58 eV (3.7 along b, 3.7 at 30° from c and 3.3 at 10° from a). The plasmon is given for light polarised in the direction in which the crystal conducts best. With the transitions between bands, the lowest plasmon lies at 1.09 eV, where that polarisation's ε₁ rises through zero and ε₂, with the free electrons' part, is 2.3. With such a loss a zero counts only if its width is under a fifth of its energy, and this one's width is 0.15 eV, which depends on the assumed damping.", "Up to 8 eV, the mean ε₂ of the transitions between bands has a local peak of 9.7 at 4.7 eV. For light polarised in the direction in which the crystal conducts best, the ε₂ of the transitions between bands is already over 1 at 0.3 eV, the lowest energy that is looked at, so no onset is given. It is over 1 at the plasmon, so no clear window, in which it would stay under 1, opens there.", "At 633 nm, depending on the polarisation, the reflectance runs from 28 to 35%, a contrast of 7 points.", "Between 0.5 and 5 eV, a small sphere of it in water absorbs with its most prominent peak at 1.00 eV, where its cross-section for each volume is 32 μm² per μm³ and ε is −3.2 + 2.4i for the polarisation that absorbs most. By 5 eV that cross-section has risen further, to 43. The sphere's plasmon needs ε₁ near −3.5 and a small ε₂.", "From 5.87 eV to 6.01 eV, ε₁ is negative for one polarisation and positive for another, and that is the widest of several such stretches. But to count as hyperbolic it has to be larger in size than ε₂ in both, and no such range is 0.05 eV wide. Within that stretch it comes nearest at 5.93 eV, where ε is −0.37 + 8.8i along c and 0.30 + 8.1i perpendicular to the bc plane.", "The remaining notes are on the crystal's structure and ground state.", "The crystal lies 15 meV per atom above another structure of this formula, one built by analogy with a form of Ce₃GeTe₂, in space group C2/m."]}, "run_times": {"this_property": ["r²SCAN+rVV10 single point with independent-particle optics (12 atoms, 192 k-points, 202 bands, k·p interpolation between the k-points): 2.4 min on 16 vCPUs (Intel Xeon)."]}}